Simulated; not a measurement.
{"material": "amorphous Hf₀.₈La₀.₂O₁.₉ on In₂AsP", "family": "amorphous insulators on silicon, germanium and other cubic channels", "design": {"channel": "In2AsP", "host": "Hf", "guest": "La", "share": 0.2, "nitrogen": 0}, "what": "one periodic stack of amorphous Hf₀.₈La₀.₂O₁.₉ and In₂AsP(001), with two interfaces", "formula": "Hf40In48La10As20O107P20", "method": "A stack is periodic, with two abrupt interfaces on In₂AsP(001), and has no native oxide, interlayer, hydrogen or fixed charge. Both of the channel's faces end in In. The insulator has just enough extra anions to take the electrons of the faces' cut bonds. The channel is an unstrained, ordered cell of eight atoms, and not a random alloy. The insulator was melted and quenched between the faces by the learned potential PET-MAD, with every mass set to 25 u, under restraints that keep the channel whole, its back bonds free of anions, the anions apart and the film unpolarised. Then r²SCAN relaxed it for up to about eight steps at one k-point, with the channel's inner planes held, and lined up the two sides by the potentials at their atoms. The insulator's edges are medians over 6 cells of the glass alone, which PET-MAD quenched and r²SCAN relaxed. They are from PBE0 with 1/ε∞ of exact exchange, in one snapshot of PET-MAD's zero-point and 300 K vibrations. The channel's edges are HSE06's at r²SCAN's lattice, with the valence edge raised as spin–orbit coupling raises r²SCAN's. The code is our DFT code, but for the channel's lattice and spin–orbit shift and the glass's ε∞, which are VASP's.", "check_against_measurements": {"summary": "This method failed its check, against internal photoemission from one group on 12 channels and photoemission from seven groups on silicon. Between channels, a change in the insulator's conduction edge over the channel's valence edge was 0.68 eV off (root mean square), where 0.5 was allowed and predicting no change gives 0.70. A change of insulator was 0.69 eV off for electrons, against 0.64, and 0.87 for holes, against 0.92. Without silica, both were about twice as far off as predicting no change. Against internal photoemission, the conduction edges of insulators other than silica lay 0.5 eV too low on silicon, on average, and 0.5 eV too high on germanium. Barriers for holes were 0.7 eV too high on average, and Al₂O₃'s and HfO₂'s on silicon 0.9 to 2.3 eV too high. Nine of the alloy channels weren't compared, SiGe among them. The channel's gap, which the barrier for electrons subtracts, is unchecked, as are the density, the permittivity and the bonds.", "properties": {}}, "caveats": ["The potential feels no long-range field, and it sets where the ions near the interface end up, and so the interface's dipole. Melting eight pairs again in r²SCAN moved their mean barriers by up to 0.7 eV, and the standard errors leave that out.", "A stack has a gap if r²SCAN gives it over 0.3 eV at its one k-point. The others are averaged in, and the mean is unsound if they are the majority.", "By our own rule, a cell is partly crystallised if its cations' strongest Bragg peak is over half a perfect crystal's. Glassy ones have 0.15 to 0.4 of it, and some lie between.", "The hybrid's gaps of these glasses can miss those of real films by about 2 eV either way. Silica's is 9.9 eV against a measured 8.9 (Afanas'ev and Stesmans, 2000)."], "this_stack": {"electron_barrier_ev": 2.539, "hole_barrier_ev": 2.949, "r2scan_gap_at_one_k_point_ev": 1.501}, "mean_of_all_stacks": {"electron_barrier_ev": 3.024, "hole_barrier_ev": 2.449, "percent_with_a_gap": 100.0}, "partly_crystallised": false, "strongest_bragg_peak_of_the_cations": 0.183, "mean_atom_of_the_channel_faces": {"bonds_to_insulator_anions": 2.312, "bonds_to_insulator_cations": 0.125, "bonds_along_the_face": 0.0, "share_with_under_four_bonds": 0.0}, "largest_force_left_ev_angstrom": 0.078, "quench_ps": 13.8, "structure_from_learned_potential": {"lattice_angstrom": [[12.012, 0.0, 0.0], [0.0, 12.012, 0.0], [0.0, 0.0, 31.783]], "sites_fractional": [["In", 0.9916, 0.0009, 0.4743], ["In", 0.2562, 0.2623, 0.4693], ["In", 0.0186, 0.5163, 0.4953], ["In", 0.2664, 0.744, 0.4652], ["In", 0.4944, 0.9856, 0.4806], ["In", 0.7461, 0.2114, 0.4676], ["In", 0.5055, 0.4137, 0.4807], ["In", 0.7655, 0.774, 0.4708], ["P", 0.1146, 0.3829, 0.4305], ["As", 0.3782, 0.1187, 0.4287], ["P", 0.1301, 0.8801, 0.4295], ["As", 0.3935, 0.6036, 0.4261], ["P", 0.6377, 0.3586, 0.4253], ["As", 0.8868, 0.1175, 0.4196], ["P", 0.6223, 0.8771, 0.426], ["As", 0.8848, 0.6184, 0.433], ["In", 0.0126, 0.2598, 0.3778], ["In", 0.246, 0.0016, 0.3786], ["In", 0.0048, 0.7478, 0.381], ["In", 0.2443, 0.5004, 0.3803], ["In", 0.502, 0.2446, 0.3777], ["In", 0.7408, 0.9948, 0.3768], ["In", 0.5017, 0.7464, 0.3793], ["In", 0.7523, 0.5068, 0.3801], ["P", 0.125, 0.125, 0.3307], ["As", 0.375, 0.375, 0.3307], ["P", 0.125, 0.625, 0.3307], ["As", 0.375, 0.875, 0.3307], ["P", 0.625, 0.125, 0.3307], ["As", 0.875, 0.375, 0.3307], ["P", 0.625, 0.625, 0.3307], ["As", 0.875, 0.875, 0.3307], ["In", 0.004, 0.0, 0.2834], ["In", 0.246, 0.25, 0.2834], ["In", 0.004, 0.5, 0.2834], ["In", 0.246, 0.75, 0.2834], ["In", 0.504, 0.0, 0.2834], ["In", 0.746, 0.25, 0.2834], ["In", 0.504, 0.5, 0.2834], ["In", 0.746, 0.75, 0.2834], ["P", 0.125, 0.375, 0.2362], ["As", 0.375, 0.125, 0.2362], ["P", 0.125, 0.875, 0.2362], ["As", 0.375, 0.625, 0.2362], ["P", 0.625, 0.375, 0.2362], ["As", 0.875, 0.125, 0.2362], ["P", 0.625, 0.875, 0.2362], ["As", 0.875, 0.625, 0.2362], ["In", 0.004, 0.25, 0.189], ["In", 0.246, 0.0, 0.189], ["In", 0.004, 0.75, 0.189], ["In", 0.246, 0.5, 0.189], ["In", 0.504, 0.25, 0.189], ["In", 0.746, 0.0, 0.189], ["In", 0.504, 0.75, 0.189], ["In", 0.746, 0.5, 0.189], ["P", 0.125, 0.125, 0.1417], ["As", 0.375, 0.375, 0.1417], ["P", 0.125, 0.625, 0.1417], ["As", 0.375, 0.875, 0.1417], ["P", 0.625, 0.125, 0.1417], ["As", 0.875, 0.375, 0.1417], ["P", 0.625, 0.625, 0.1417], ["As", 0.875, 0.875, 0.1417], ["In", 0.0088, 0.9985, 0.0927], ["In", 0.2396, 0.254, 0.0953], ["In", 0.0018, 0.5065, 0.0945], ["In", 0.2523, 0.7416, 0.0916], ["In", 0.5003, 0.0069, 0.0954], ["In", 0.7515, 0.2453, 0.0953], ["In", 0.5088, 0.4996, 0.0942], ["In", 0.7461, 0.749, 0.0944], ["P", 0.1214, 0.3809, 0.0489], ["As", 0.3763, 0.1391, 0.0468], ["P", 0.1325, 0.8736, 0.0429], ["As", 0.3916, 0.6226, 0.0446], ["P", 0.6572, 0.3921, 0.0466], ["As", 0.866, 0.1131, 0.0474], ["P", 0.6264, 0.8825, 0.0506], ["As", 0.8876, 0.6438, 0.043], ["In", 0.9798, 0.2603, 0.0071], ["In", 0.2874, 0.9731, 0.0018], ["In", 0.9906, 0.7887, 0.9883], ["In", 0.2489, 0.5022, 0.9987], ["In", 0.5186, 0.2808, 0.0085], ["In", 0.7552, 0.9645, 0.9947], ["In", 0.5312, 0.7647, 0.9946], ["In", 0.8012, 0.4971, 0.9925], ["O", 0.23, 0.2719, 0.7008], ["Hf", 0.1031, 0.7531, 0.7654], ["Hf", 0.4967, 0.7068, 0.5343], ["O", 0.6328, 0.0959, 0.493], ["O", 0.911, 0.3847, 0.9647], ["O", 0.6405, 0.506, 0.749], ["O", 0.7943, 0.9087, 0.688], ["Hf", 0.3136, 0.6541, 0.6959], ["O", 0.4356, 0.4154, 0.7977], ["Hf", 0.4423, 0.9517, 0.6777], ["O", 0.6137, 0.3326, 0.9011], ["O", 0.0317, 0.1965, 0.9488], ["O", 0.3354, 0.4046, 0.4928], ["Hf", 0.5453, 0.4997, 0.9283], ["Hf", 0.0618, 0.345, 0.9191], ["O", 0.4032, 0.5528, 0.7391], ["Hf", 0.3096, 0.8342, 0.5931], ["O", 0.1815, 0.8241, 0.9215], ["O", 0.005, 0.9737, 0.6536], ["Hf", 0.3284, 0.3861, 0.7449], ["O", 0.6641, 0.7111, 0.5218], ["O", 0.4594, 0.7605, 0.8098], ["Hf", 0.2437, 0.9611, 0.8938], ["Hf", 0.5479, 0.4139, 0.5833], ["O", 0.4733, 0.5406, 0.5236], ["Hf", 0.7685, 0.7561, 0.9105], ["O", 0.7146, 0.7283, 0.6147], ["La", 0.0778, 0.6715, 0.8875], ["Hf", 0.3031, 0.5142, 0.5418], ["O", 0.683, 0.9257, 0.8158], ["Hf", 0.4926, 0.1256, 0.7556], ["O", 0.7398, 0.7546, 0.7688], ["O", 0.6851, 0.8114, 0.9606], ["O", 0.5936, 0.4141, 0.6492], ["O", 0.7421, 0.0956, 0.9514], ["O", 0.8055, 0.4938, 0.611], ["O", 0.1486, 0.4591, 0.5393], ["La", 0.3273, 0.2465, 0.9352], ["O", 0.3719, 0.4267, 0.5888], ["O", 0.3567, 0.0031, 0.7302], ["O", 0.817, 0.238, 0.7826], ["Hf", 0.2686, 0.2394, 0.829], ["O", 0.7093, 0.5458, 0.9359], ["Hf", 0.0721, 0.4854, 0.7746], ["O", 0.1702, 0.6815, 0.6681], ["O", 0.4548, 0.2387, 0.619], ["O", 0.084, 0.0282, 0.7479], ["O", 0.4629, 0.9976, 0.8041], ["O", 0.9677, 0.6469, 0.649], ["O", 0.5165, 0.8625, 0.7333], ["O", 0.7157, 0.0207, 0.5898], ["O", 0.8895, 0.8735, 0.4999], ["Hf", 0.3219, 0.7269, 0.9318], ["Hf", 0.5337, 0.5004, 0.699], ["Hf", 0.7481, 0.6106, 0.5677], ["O", 0.1422, 0.8084, 0.6011], ["O", 0.2065, 0.639, 0.9629], ["O", 0.4304, 0.5882, 0.6577], ["O", 0.5115, 0.1036, 0.6893], ["Hf", 0.5905, 0.2416, 0.6611], ["O", 0.5356, 0.3004, 0.5339], ["O", 0.4054, 0.3798, 0.6884], ["Hf", 0.8123, 0.3552, 0.5694], ["O", 0.8343, 0.8812, 0.8782], ["Hf", 0.3223, 0.0945, 0.572], ["O", 0.1165, 0.1852, 0.7992], ["O", 0.6634, 0.2766, 0.598], ["O", 0.6238, 0.7603, 0.8734], ["Hf", 0.6918, 0.3471, 0.7628], ["O", 0.0145, 0.4958, 0.8969], ["O", 0.9222, 0.705, 0.9341], ["O", 0.3783, 0.8604, 0.8847], ["O", 0.2017, 0.5001, 0.7193], ["O", 0.0275, 0.3252, 0.7521], ["Hf", 0.9499, 0.9813, 0.7125], ["O", 0.2084, 0.8813, 0.8003], ["O", 0.4767, 0.6462, 0.9458], ["Hf", 0.0339, 0.8014, 0.6477], ["O", 0.1372, 0.66, 0.5004], ["Hf", 0.6823, 0.8957, 0.739], ["O", 0.7777, 0.2139, 0.5335], ["O", 0.2272, 0.197, 0.6122], ["O", 0.9995, 0.8331, 0.8064], ["O", 0.6508, 0.0589, 0.7527], ["O", 0.2738, 0.7439, 0.7474], ["O", 0.938, 0.2839, 0.8746], ["O", 0.2407, 0.1932, 0.5295], ["Hf", 0.7405, 0.888, 0.6274], ["O", 0.933, 0.087, 0.8238], ["O", 0.9165, 0.2598, 0.6103], ["O", 0.7871, 0.3771, 0.712], ["O", 0.1794, 0.2848, 0.8793], ["O", 0.8962, 0.6324, 0.5394], ["O", 0.2155, 0.3982, 0.7961], ["O", 0.8139, 0.6706, 0.8481], ["La", 0.8122, 0.5639, 0.6806], ["Hf", 0.1144, 0.1946, 0.7326], ["Hf", 0.3717, 0.8797, 0.7743], ["O", 0.9639, 0.4262, 0.6733], ["La", 0.3406, 0.5932, 0.8188], ["O", 0.2501, 0.0732, 0.8426], ["O", 0.2757, 0.6356, 0.881], ["O", 0.2662, 0.0555, 0.9432], ["Hf", 0.0904, 0.5276, 0.669], ["O", 0.5531, 0.0177, 0.8921], ["O", 0.4247, 0.8201, 0.4956], ["La", 0.0985, 0.2931, 0.566], ["O", 0.9731, 0.1576, 0.6999], ["O", 0.3533, 0.9853, 0.6252], ["La", 0.0192, 0.7761, 0.5397], ["O", 0.3812, 0.843, 0.9766], ["O", 0.4447, 0.4052, 0.965], ["O", 0.6878, 0.4261, 0.8225], ["O", 0.4838, 0.8049, 0.5849], ["O", 0.5704, 0.2869, 0.7253], ["Hf", 0.6271, 0.1504, 0.9133], ["O", 0.5697, 0.5934, 0.5901], ["O", 0.1356, 0.6237, 0.8078], ["O", 0.691, 0.4591, 0.5447], ["O", 0.267, 0.948, 0.5522], ["O", 0.7437, 0.1334, 0.8657], ["O", 0.939, 0.387, 0.5319], ["Hf", 0.3089, 0.3223, 0.6403], ["O", 0.9503, 0.437, 0.8136], ["Hf", 0.5401, 0.7089, 0.6367], ["O", 0.3247, 0.6787, 0.5588], ["O", 0.0788, 0.9782, 0.8761], ["O", 0.6267, 0.6388, 0.6843], ["O", 0.3529, 0.2228, 0.7707], ["O", 0.1962, 0.3811, 0.9551], ["La", 0.6327, 0.6285, 0.8098], ["O", 0.176, 0.4294, 0.6304], ["Hf", 0.833, 0.8272, 0.8176], ["O", 0.5942, 0.2221, 0.8024], ["Hf", 0.6161, 0.1547, 0.5525], ["Hf", 0.5305, 0.8916, 0.8545], ["O", 0.0187, 0.0694, 0.5334], ["O", 0.5891, 0.8775, 0.6564], ["O", 0.9086, 0.9304, 0.9674], ["Hf", 0.9618, 0.2621, 0.8125], ["O", 0.7448, 0.1835, 0.6678], ["O", 0.0266, 0.8281, 0.7138], ["La", 0.9156, 0.0662, 0.9078], ["La", 0.9142, 0.061, 0.5879], ["Hf", 0.7536, 0.0877, 0.8061], ["O", 0.4717, 0.0654, 0.5459], ["O", 0.0177, 0.6103, 0.7384], ["Hf", 0.0976, 0.0093, 0.8146], ["O", 0.4057, 0.2571, 0.8658], ["O", 0.5069, 0.1802, 0.9566], ["O", 0.9018, 0.8499, 0.604], ["O", 0.506, 0.5131, 0.8681], ["La", 0.8317, 0.4558, 0.8774], ["Hf", 0.8792, 0.2774, 0.6745], ["O", 0.8412, 0.9603, 0.7659], ["O", 0.3773, 0.79, 0.6608], ["Hf", 0.5365, 0.3489, 0.8424]]}, "structure_after_r2scan": {"lattice_angstrom": [[12.012, 0.0, 0.0], [0.0, 12.012, 0.0], [0.0, 0.0, 31.783]], "sites_fractional": [["In", 0.988, 0.0002, 0.4786], ["In", 0.2531, 0.2597, 0.4687], ["In", 0.9953, 0.4793, 0.4867], ["In", 0.2712, 0.7498, 0.4647], ["In", 0.4873, 0.9833, 0.4805], ["In", 0.7397, 0.2117, 0.4706], ["In", 0.4941, 0.423, 0.4778], ["In", 0.7585, 0.7706, 0.4764], ["P", 0.1103, 0.3731, 0.4271], ["As", 0.3768, 0.1182, 0.4279], ["P", 0.1277, 0.8812, 0.4309], ["As", 0.3922, 0.6056, 0.4243], ["P", 0.6358, 0.3597, 0.4262], ["As", 0.8818, 0.1155, 0.4228], ["P", 0.622, 0.8739, 0.4276], ["As", 0.8797, 0.6196, 0.4344], ["In", 0.0043, 0.2503, 0.377], ["In", 0.2449, 0.0011, 0.3787], ["In", 0.0049, 0.7482, 0.3818], ["In", 0.243, 0.4998, 0.3801], ["In", 0.5027, 0.2444, 0.3781], ["In", 0.7398, 0.9937, 0.3784], ["In", 0.5033, 0.7468, 0.3791], ["In", 0.7499, 0.504, 0.3804], ["P", 0.125, 0.125, 0.3307], ["As", 0.375, 0.375, 0.3307], ["P", 0.125, 0.625, 0.3307], ["As", 0.375, 0.875, 0.3307], ["P", 0.625, 0.125, 0.3307], ["As", 0.875, 0.375, 0.3307], ["P", 0.625, 0.625, 0.3307], ["As", 0.875, 0.875, 0.3307], ["In", 0.004, 0.0, 0.2834], ["In", 0.246, 0.25, 0.2834], ["In", 0.004, 0.5, 0.2834], ["In", 0.246, 0.75, 0.2834], ["In", 0.504, 0.0, 0.2834], ["In", 0.746, 0.25, 0.2834], ["In", 0.504, 0.5, 0.2834], ["In", 0.746, 0.75, 0.2834], ["P", 0.125, 0.375, 0.2362], ["As", 0.375, 0.125, 0.2362], ["P", 0.125, 0.875, 0.2362], ["As", 0.375, 0.625, 0.2362], ["P", 0.625, 0.375, 0.2362], ["As", 0.875, 0.125, 0.2362], ["P", 0.625, 0.875, 0.2362], ["As", 0.875, 0.625, 0.2362], ["In", 0.004, 0.25, 0.189], ["In", 0.246, 0.0, 0.189], ["In", 0.004, 0.75, 0.189], ["In", 0.246, 0.5, 0.189], ["In", 0.504, 0.25, 0.189], ["In", 0.746, 0.0, 0.189], ["In", 0.504, 0.75, 0.189], ["In", 0.746, 0.5, 0.189], ["P", 0.125, 0.125, 0.1417], ["As", 0.375, 0.375, 0.1417], ["P", 0.125, 0.625, 0.1417], ["As", 0.375, 0.875, 0.1417], ["P", 0.625, 0.125, 0.1417], ["As", 0.875, 0.375, 0.1417], ["P", 0.625, 0.625, 0.1417], ["As", 0.875, 0.875, 0.1417], ["In", 0.0033, 0.0029, 0.0915], ["In", 0.2363, 0.2556, 0.0954], ["In", 0.9961, 0.5107, 0.0926], ["In", 0.2478, 0.7452, 0.0906], ["In", 0.4997, 0.0075, 0.0954], ["In", 0.7485, 0.2478, 0.0935], ["In", 0.5061, 0.5029, 0.0933], ["In", 0.7469, 0.7478, 0.0924], ["P", 0.1128, 0.3763, 0.0477], ["As", 0.3715, 0.1377, 0.0473], ["P", 0.1222, 0.8745, 0.0421], ["As", 0.383, 0.6214, 0.0431], ["P", 0.6468, 0.3922, 0.0435], ["As", 0.8586, 0.1135, 0.0442], ["P", 0.6162, 0.8772, 0.0497], ["As", 0.8891, 0.6501, 0.0383], ["In", 0.969, 0.2633, 0.0022], ["In", 0.2761, 0.9775, 0.002], ["In", 0.9999, 0.799, 0.9771], ["In", 0.2362, 0.4989, 0.9981], ["In", 0.4994, 0.2846, 0.0063], ["In", 0.7424, 0.959, 0.993], ["In", 0.5075, 0.7656, 0.9927], ["In", 0.7863, 0.505, 0.9902], ["O", 0.184, 0.2748, 0.6957], ["Hf", 0.0643, 0.7479, 0.7631], ["Hf", 0.4835, 0.707, 0.5389], ["O", 0.6221, 0.097, 0.4924], ["O", 0.8944, 0.3912, 0.9611], ["O", 0.5868, 0.5041, 0.7546], ["O", 0.7695, 0.9172, 0.6862], ["Hf", 0.2788, 0.6471, 0.6957], ["O", 0.3592, 0.3896, 0.8066], ["Hf", 0.4123, 0.9495, 0.6792], ["O", 0.5788, 0.3323, 0.9001], ["O", 0.013, 0.2039, 0.9423], ["O", 0.3218, 0.4115, 0.4871], ["Hf", 0.5154, 0.5013, 0.9263], ["Hf", 0.0355, 0.3595, 0.9146], ["O", 0.3628, 0.5338, 0.7393], ["Hf", 0.2906, 0.8335, 0.5936], ["O", 0.1397, 0.8281, 0.9275], ["O", 0.9887, 0.9744, 0.6528], ["Hf", 0.2815, 0.3768, 0.7383], ["O", 0.6513, 0.7147, 0.5259], ["O", 0.4192, 0.7532, 0.8105], ["Hf", 0.2068, 0.9638, 0.8954], ["Hf", 0.5185, 0.4205, 0.5791], ["O", 0.4548, 0.5416, 0.524], ["Hf", 0.7386, 0.7493, 0.9092], ["O", 0.6915, 0.7247, 0.6203], ["La", 0.0322, 0.6863, 0.8765], ["Hf", 0.2745, 0.5221, 0.5338], ["O", 0.6458, 0.922, 0.816], ["Hf", 0.4527, 0.114, 0.7578], ["O", 0.6999, 0.752, 0.7656], ["O", 0.6605, 0.8104, 0.9587], ["O", 0.5481, 0.4118, 0.6435], ["O", 0.7139, 0.0901, 0.949], ["O", 0.7832, 0.4908, 0.6151], ["O", 0.1263, 0.4457, 0.5311], ["La", 0.2952, 0.2477, 0.9331], ["O", 0.3419, 0.4257, 0.5838], ["O", 0.3189, 0.9921, 0.7293], ["O", 0.7769, 0.2316, 0.7812], ["Hf", 0.2429, 0.2525, 0.8254], ["O", 0.6802, 0.5512, 0.9334], ["Hf", 0.0212, 0.4807, 0.7637], ["O", 0.1444, 0.6833, 0.6629], ["O", 0.421, 0.2221, 0.6134], ["O", 0.0515, 0.0254, 0.7485], ["O", 0.4223, 0.9941, 0.8044], ["O", 0.9432, 0.6499, 0.6405], ["O", 0.4807, 0.8603, 0.736], ["O", 0.6868, 0.0249, 0.5916], ["O", 0.893, 0.8656, 0.5015], ["Hf", 0.2871, 0.7267, 0.9313], ["Hf", 0.5003, 0.4866, 0.6988], ["Hf", 0.7304, 0.6098, 0.5727], ["O", 0.1184, 0.8111, 0.5967], ["O", 0.1865, 0.6426, 0.9679], ["O", 0.4009, 0.5858, 0.6594], ["O", 0.4784, 0.1057, 0.6913], ["Hf", 0.5572, 0.243, 0.6587], ["O", 0.5177, 0.304, 0.53], ["O", 0.3646, 0.3734, 0.6829], ["Hf", 0.7877, 0.3536, 0.5734], ["O", 0.8026, 0.8745, 0.8754], ["Hf", 0.3094, 0.0945, 0.5725], ["O", 0.0849, 0.1901, 0.7978], ["O", 0.6354, 0.277, 0.5972], ["O", 0.589, 0.7588, 0.8733], ["Hf", 0.6573, 0.3503, 0.7623], ["O", 0.9828, 0.5052, 0.8891], ["O", 0.897, 0.7084, 0.9306], ["O", 0.3365, 0.8636, 0.8836], ["O", 0.1631, 0.5059, 0.7101], ["O", 0.9758, 0.3116, 0.7448], ["Hf", 0.9222, 0.9784, 0.7106], ["O", 0.1694, 0.8802, 0.7985], ["O", 0.4413, 0.6454, 0.9416], ["Hf", 0.0102, 0.8046, 0.644], ["O", 0.1659, 0.6459, 0.5022], ["Hf", 0.6466, 0.8936, 0.735], ["O", 0.7602, 0.2099, 0.537], ["O", 0.1978, 0.1906, 0.6089], ["O", 0.9613, 0.806, 0.8073], ["O", 0.6168, 0.055, 0.7531], ["O", 0.2394, 0.7359, 0.7472], ["O", 0.9105, 0.2878, 0.8708], ["O", 0.2305, 0.19, 0.5274], ["Hf", 0.7111, 0.888, 0.627], ["O", 0.9031, 0.0858, 0.8223], ["O", 0.8914, 0.2662, 0.6153], ["O", 0.7621, 0.3997, 0.7164], ["O", 0.1575, 0.309, 0.8737], ["O", 0.8732, 0.633, 0.5421], ["O", 0.1608, 0.3914, 0.7838], ["O", 0.7763, 0.6625, 0.8468], ["La", 0.7942, 0.5814, 0.6849], ["Hf", 0.0826, 0.1889, 0.731], ["Hf", 0.3335, 0.8703, 0.7746], ["O", 0.9441, 0.4395, 0.6789], ["La", 0.2922, 0.5809, 0.8176], ["O", 0.2128, 0.0794, 0.845], ["O", 0.2273, 0.6477, 0.8786], ["O", 0.2377, 0.0583, 0.9439], ["Hf", 0.0643, 0.5291, 0.6569], ["O", 0.5222, 0.0104, 0.893], ["O", 0.4205, 0.818, 0.4963], ["La", 0.0738, 0.2789, 0.5608], ["O", 0.9411, 0.1491, 0.6974], ["O", 0.3324, 0.9845, 0.6254], ["La", 0.0158, 0.7465, 0.5358], ["O", 0.3595, 0.8451, 0.9736], ["O", 0.4168, 0.4095, 0.9646], ["O", 0.6526, 0.419, 0.823], ["O", 0.4714, 0.8096, 0.5889], ["O", 0.5415, 0.315, 0.7179], ["Hf", 0.5954, 0.1448, 0.9125], ["O", 0.5453, 0.5977, 0.5913], ["O", 0.0969, 0.6098, 0.8005], ["O", 0.672, 0.4636, 0.5469], ["O", 0.2571, 0.9456, 0.5513], ["O", 0.7062, 0.1335, 0.8625], ["O", 0.909, 0.3794, 0.5308], ["Hf", 0.2796, 0.3213, 0.6326], ["O", 0.9082, 0.4337, 0.8059], ["Hf", 0.514, 0.7049, 0.6407], ["O", 0.3149, 0.6799, 0.5621], ["O", 0.0443, 0.9677, 0.874], ["O", 0.5997, 0.6224, 0.6856], ["O", 0.3091, 0.2127, 0.7636], ["O", 0.1684, 0.3906, 0.9515], ["La", 0.5906, 0.6288, 0.8103], ["O", 0.1403, 0.4214, 0.6205], ["Hf", 0.795, 0.8191, 0.8153], ["O", 0.5419, 0.2321, 0.7955], ["Hf", 0.5947, 0.1569, 0.5516], ["Hf", 0.496, 0.8887, 0.8545], ["O", 0.9971, 0.087, 0.5354], ["O", 0.5689, 0.8735, 0.6654], ["O", 0.8955, 0.9347, 0.9632], ["Hf", 0.9258, 0.2609, 0.8089], ["O", 0.7151, 0.2085, 0.6724], ["O", 0.9989, 0.8258, 0.7106], ["La", 0.8863, 0.0685, 0.9056], ["La", 0.8895, 0.0633, 0.5908], ["Hf", 0.7272, 0.0771, 0.8045], ["O", 0.4561, 0.0625, 0.5431], ["O", 0.9637, 0.62, 0.7366], ["Hf", 0.072, 0.0167, 0.8146], ["O", 0.3786, 0.2389, 0.8658], ["O", 0.4769, 0.1824, 0.955], ["O", 0.8699, 0.8593, 0.6055], ["O", 0.4688, 0.5098, 0.8657], ["La", 0.7984, 0.4555, 0.8737], ["Hf", 0.8569, 0.2894, 0.681], ["O", 0.8099, 0.9504, 0.7657], ["O", 0.3516, 0.788, 0.6618], ["Hf", 0.4984, 0.3449, 0.8427]]}, "definitions": "The barrier for holes is the channel's valence edge less the insulator's, and that for electrons is the insulator's conduction edge less the channel's. By our own rule, the glass's valence edge passes over one filled level for every 20 anions, which in oxides usually puts it 0.2 to 0.7 eV under the highest, and with nitrogen can put it further. Its conduction edge passes over up to as many empty levels that are spread over fewer than ten atoms.", "run_times": ["r²SCAN and HSE06 on the channel's crystal in our DFT code (8 atoms): 118 s on 16 vCPUs (AMD EPYC).", "melt, quench and vibrations of the glass with PET-MAD, 6 runs (87 atoms): 775 to 842 s each on 4 vCPUs (Intel Xeon).", "r²SCAN relaxation of the glass in our DFT code, 6 runs (87 atoms): 113 to 552 s each on 16 vCPUs (AMD EPYC, Intel Xeon).", "levels of the glass in our DFT code, once with HSE06 and twice with dielectric-dependent PBE0, 6 runs (87 atoms): 281 to 565 s each on 16 vCPUs (AMD EPYC).", "melt and quench of the insulator on the channel with PET-MAD, 10 runs (245 atoms): 1,143 to 1,489 s each on 16 vCPUs (AMD EPYC).", "r²SCAN relaxation of the stack in our DFT code, 10 runs (245 atoms): 342 to 859 s each on 16 vCPUs (AMD EPYC, Intel Xeon)."]}